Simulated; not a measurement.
{"formula": "C10H8CoN2O6V2", "space_group": "P-1", "property": "Bader charges", "method": {"name": "r²SCAN+rVV10, with Bader's analysis of the density", "program": "our DFT code", "known_error": "In our tests on over 100 crystals, our DFT code's and VASP's mean charges of an element differed by 0.01 e in the median, and by about 0.3 e at most, in perchlorates, where our DFT code's match a calculation with all the electrons."}, "notes": ["Sites are numbered by element in the order of the structure's list, and are given only where an element's atoms differ by 0.05 e or more.", "A Bader charge is not an oxidation state: in a salt it's usually smaller, and in an alloy it also counts how the atoms share the space.", "Our own script averages the atoms' charges, and gives any maximum of the density on a bond between two like atoms of a non-metal or metalloid to those atoms.", "The remaining notes are on the crystal's structure and ground state.", "Without a U, the gap in r²SCAN+rVV10 of a compound with moments on an open d shell can be several times too narrow.", "r²SCAN+rVV10 can choose the wrong magnetic order, or give one to a crystal that really has none."], "values": {"mean_charges_e": {"N": -1.33, "H": 0.1, "Co": 1.44, "V": 2.25, "C": 0.21, "O": -1.02}, "charges_of_unlike_sites_e": {"C1": 0.53, "C2": 0.54, "C3": -0.02, "C4": -0.02, "C5": 0.0, "C6": 0.52, "C7": -0.01, "C8": 0.0, "C9": 0.0, "C10": 0.53, "O1": -0.99, "O2": -1.02, "O3": -1.04, "O4": -1.09, "O5": -0.88, "O6": -1.1}, "mean_basin_volumes_Å3": {"N": 12.9, "H": 5.7, "Co": 10.0, "V": 7.7, "C": 10.5, "O": 17.3}}, "structure": {"cell": {"a": 8.015, "b": 8.467, "c": 9.915, "alpha": 87.03, "beta": 77.16, "gamma": 75.8}, "sites": [["N", "2i", 0.0154, 0.3492, 0.2532], ["N", "2i", 0.3378, 0.6626, 0.3621], ["H", "2i", 0.022, 0.1118, 0.2117], ["H", "2i", 0.028, 0.5865, 0.2751], ["H", "2i", 0.2266, 0.9024, 0.3224], ["H", "2i", 0.2513, 0.0913, 0.9944], ["H", "2i", 0.2563, 0.5883, 0.0632], ["H", "2i", 0.3074, 0.586, 0.83], ["H", "2i", 0.4437, 0.9141, 0.1017], ["H", "2i", 0.4672, 0.4249, 0.3856], ["Co", "2i", 0.1644, 0.6596, 0.5509], ["V", "2i", 0.2287, 0.2246, 0.5292], ["V", "2i", 0.3772, 0.9095, 0.7028], ["C", "2i", 0.0791, 0.2139, 0.1752], ["C", "2i", 0.0804, 0.479, 0.2104], ["C", "2i", 0.208, 0.2028, 0.0549], ["C", "2i", 0.2083, 0.4793, 0.0912], ["C", "2i", 0.2763, 0.3381, 0.011], ["C", "2i", 0.3319, 0.7972, 0.2836], ["C", "2i", 0.4082, 0.4748, 0.8021], ["C", "2i", 0.412, 0.3355, 0.8836], ["C", "2i", 0.4537, 0.803, 0.1614], ["C", "2i", 0.4663, 0.5301, 0.319], ["O", "2i", 0.0356, 0.1992, 0.5119], ["O", "2i", 0.2134, 0.423, 0.5452], ["O", "2i", 0.2697, 0.8004, 0.6331], ["O", "2i", 0.2834, 0.1224, 0.6799], ["O", "2i", 0.3582, 0.868, 0.8652], ["O", "2i", 0.3929, 0.1416, 0.3833]], "relaxed_in": "r²SCAN+rVV10", "starting_structure": "a measured one from the Crystallography Open Database"}, "ground_state": {"method": "r²SCAN+rVV10", "program": "our DFT code", "energy_above_hull_meV_per_atom": 177, "magnetic_order": "antiferromagnetic"}, "notes_on_the_results": {"notes": ["The basins leave out 4% of the cell, where the density is under 0.001 electrons per bohr³."]}, "run_times": {"this_property": ["Our DFT code, r²SCAN+rVV10 single point with Bader charges (58 atoms, 80 k-points, spin-polarised): 7.5 min on 16 vCPUs (AMD EPYC)."]}}